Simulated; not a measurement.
{"material": "amorphous SiO₂/largely crystalline HfO₂ with an oxide layer of 75% Sc and 25% Ga", "family": "dipole layers between amorphous silica and largely crystalline hafnia", "design": {"dopant": "Ga", "codopant": "Sc", "share": 75}, "added_cations_1e14_per_cm2": {"Ga": 1.81, "Sc": 5.44}, "method": "Learned potentials made this structure. NEP89 quenched the two films, and PET-MAD relaxed them, and then, with every mass set to 25 u, melted the middle of the stack at 5000 K, held it at 3200 K for 4.5 ps, cooled it to 1400 K in 9 ps and then to 100 K, and relaxed it. r²SCAN at 500 eV (PAW, Γ point, dipole correction) then relaxed it for up to 12 steps, towards 0.12 eV/Å. Atoms tagged 0 stayed where the potentials put them, and those tagged 2 moved as one body. The undoped stacks' and crystalline oxides' values were calculated beforehand in the DFT code, with the same PAW files. A threshold shift is the vacuum step of a blank, which is the same stack with a layer of HfO₂, less this stack's.", "check_against_measurements": "This method missed its check: for six elements, differences between mean shifts were 0.32 V off, where 0.25 was allowed and predicting no change gives 0.44. That supports a large change's direction, and not its size. The other quantities are unchecked. No measured shift was compared for Ga. Measured with Sc alone, in other stacks: −0.05 V for a whole film of its oxide, with fixed charge taken out (Adachi et al., ECS Transactions 11(4), 157, 2007).", "limits": "There is no silicon channel, gate metal or fixed charge, and the layer was put at the interface by hand. The potentials have no explicit long-range electrostatics. PET-MAD's energies favour large dipoles more than r²SCAN's do, so it probably exaggerates differences between layers. The slab's free faces can set its gap. The melt's height is fixed by an assumed volume for each oxide, which the added thickness mostly repeats.", "note": "This is one small glass. Its step scatters from glass to glass by 0.6 to 1.2 V, depending on the layer, so only the mean of many is a prediction. A state's shares are as the DFT code divides it among the atoms, and another division would give other shares.", "zero_of_the_shifts": "The blank only adds HfO₂ to HfO₂, which should shift nothing, yet its vacuum step lies 0.26 ± 0.05 V from that of the stack with no layer, for an unknown cause. So the zero of these shifts is unsure by about that much, and those from the blank were mostly more negative than the measured ones. This layer's mean shift is negative from the blank and positive from the stack with no layer, so the calculation doesn't show which way it moves a threshold.", "threshold_shift_of_all_cells_V": {"mean": -0.206, "standard_error": 0.065, "cells": 125, "mean_from_the_stack_with_no_layer": 0.062}, "r2SCAN": {"vacuum_step_hafnia_less_silica_eV": -0.573, "slab_gap_eV": 4.177, "highest_filled_state_shares": {"Si": 0.0, "O": 0.96, "Hf": 0.04, "Sc": 0.0, "Ga": 0.0}, "lowest_empty_state_shares": {"Si": 0.07, "O": 0.38, "Hf": 0.04, "Sc": 0.46, "Ga": 0.05}, "threshold_shift_V": -1.293, "largest_force_left_eV_per_angstrom": 0.101, "dopants": {"Ga": {"effective_coordination_number": 3.77, "oxygen_bond_angstrom": 1.846, "share_of_its_oxygens_on_Si": 0.88, "share_of_its_oxygens_on_Hf": 0.38}, "Sc": {"effective_coordination_number": 4.49, "oxygen_bond_angstrom": 2.048, "share_of_its_oxygens_on_Si": 0.45, "share_of_its_oxygens_on_Hf": 0.5}}, "Si_O_Si_bridges": 39, "oxygens_on_one_Si": 18, "O_O_bonds": 0}, "structure_from_the_learned_potentials": {"cell_angstrom": [10.5, 10.5, 29.0], "elements": "Si O O O O Si O Si O O O O O O O O Si O O O O Si Si O Si Si Si Si O O O O O O O O O Si O O O Si Si O O O Si O Si Si Si Si O O Si O O O O O O O Si Si O O Si Si O Si O O O O O O O Hf O O O O O O Hf Hf Hf Hf Hf Hf Hf O O Hf Hf Hf Hf Hf Hf Hf Hf Hf Hf O O O O O Hf O O O Hf O O Hf O O O O O O O O O O O O O Hf O O Hf O O O O O Hf O O O O O Sc O O Sc Sc Sc Sc O O O O O Sc O Ga Ga O O O O", "tags": "00000110011001011111111110001000100000011011111001110100100101001111111022111212111212111222212111111221221221112122111222122212221122221112211211111111111111111111", "positions_angstrom": [[9.438, 1.567, 7.47], [3.667, 6.087, 7.629], [10.252, 8.343, 5.85], [7.912, 2.169, 7.623], [0.241, 3.894, 8.751], [10.252, 7.957, 12.26], [4.835, 2.488, 15.137], [0.986, 3.529, 7.378], [6.335, 0.138, 7.384], [6.524, 1.606, 13.668], [1.115, 5.864, 15.693], [3.45, 8.221, 9.153], [4.907, 9.695, 5.493], [2.067, 2.271, 10.298], [9.073, 8.654, 8.349], [1.728, 4.279, 12.592], [0.316, 5.017, 12.6], [4.796, 3.465, 12.661], [0.456, 0.637, 14.437], [3.011, 1.369, 13.291], [0.566, 9.296, 12.806], [6.34, 6.28, 10.757], [8.936, 4.481, 18.055], [10.074, 4.813, 11.161], [9.68, 4.709, 9.622], [6.342, 1.71, 7.74], [2.511, 9.424, 8.563], [1.383, 8.343, 6.053], [5.831, 7.044, 12.137], [2.467, 2.821, 7.5], [5.47, 8.047, 7.433], [5.261, 2.635, 6.924], [7.553, 2.227, 11.413], [9.355, 0.16, 6.689], [1.267, 4.969, 6.704], [10.402, 2.577, 6.614], [9.43, 6.233, 9.09], [3.481, 10.419, 5.904], [10.253, 1.352, 8.864], [1.726, 10.255, 9.69], [5.292, 6.42, 9.575], [2.72, 5.62, 6.383], [5.783, 3.13, 13.861], [8.335, 3.847, 9.458], [6.101, 2.346, 9.289], [8.727, 6.729, 15.441], [3.284, 1.877, 14.839], [7.583, 8.795, 6.104], [6.082, 9.27, 6.569], [7.368, 0.977, 12.413], [4.954, 7.524, 13.561], [9.004, 7.658, 9.602], [2.229, 6.995, 5.619], [0.253, 1.025, 11.554], [9.071, 9.065, 6.76], [2.196, 9.582, 5.334], [8.807, 7.933, 12.938], [1.453, 8.596, 7.659], [3.56, 4.339, 5.716], [7.568, 7.358, 10.41], [3.37, 10.364, 7.545], [10.048, 8.237, 10.679], [4.518, 7.212, 8.442], [3.714, 2.834, 6.403], [7.521, 3.741, 18.174], [9.805, 4.506, 13.731], [10.358, 0.335, 12.962], [7.075, 3.256, 10.251], [2.093, 8.337, 15.281], [0.94, 1.163, 10.045], [4.344, 6.367, 14.44], [3.457, 1.497, 5.473], [0.239, 9.818, 21.639], [3.744, 2.044, 21.848], [0.327, 7.342, 18.043], [0.939, 9.679, 17.236], [5.593, 0.736, 20.049], [7.242, 0.571, 23.228], [5.413, 3.35, 20.069], [7.238, 9.817, 21.641], [3.485, 7.591, 17.455], [1.828, 8.305, 20.029], [2.083, 2.994, 20.062], [5.49, 6.978, 23.659], [6.771, 6.677, 18.933], [3.742, 0.57, 23.227], [9.973, 0.555, 16.372], [5.966, 9.871, 18.578], [0.225, 6.346, 19.721], [1.99, 8.409, 22.124], [8.991, 3.162, 22.144], [8.989, 4.536, 23.613], [1.992, 1.721, 23.663], [1.132, 4.032, 16.531], [5.491, 8.408, 22.124], [0.235, 9.409, 19.193], [7.353, 8.095, 16.131], [7.01, 2.3, 19.519], [3.576, 7.406, 19.413], [3.614, 4.189, 19.2], [3.541, 1.075, 19.779], [7.24, 5.828, 23.238], [3.74, 5.828, 23.238], [5.489, 8.183, 19.901], [8.99, 6.977, 23.659], [5.489, 9.782, 23.591], [6.781, 1.137, 17.923], [1.988, 4.536, 23.612], [5.492, 3.16, 22.144], [2.216, 2.985, 15.252], [4.894, 5.821, 19.204], [2.24, 5.822, 19.698], [0.24, 5.827, 23.237], [5.948, 9.727, 16.456], [3.739, 4.568, 21.658], [0.241, 0.571, 23.227], [1.545, 0.527, 19.625], [6.492, 6.512, 17.041], [9.12, 9.173, 16.068], [0.24, 4.569, 21.657], [5.49, 4.536, 23.612], [7.241, 4.57, 21.658], [8.69, 5.837, 18.973], [0.241, 2.046, 21.848], [8.993, 9.781, 23.592], [1.989, 6.977, 23.657], [3.801, 2.316, 18.335], [3.741, 7.292, 21.842], [0.24, 7.291, 21.84], [8.991, 8.407, 22.124], [2.849, 4.721, 17.329], [8.972, 2.688, 20.074], [1.992, 3.16, 22.144], [8.992, 1.72, 23.666], [7.24, 7.291, 21.841], [7.243, 2.046, 21.849], [0.036, 4.305, 18.626], [9.382, 4.379, 16.485], [0.274, 2.122, 19.29], [5.494, 1.721, 23.666], [1.992, 9.783, 23.592], [6.888, 4.155, 14.425], [7.427, 8.496, 18.241], [3.736, 9.816, 21.639], [2.851, 9.466, 16.884], [8.359, 1.405, 15.782], [8.758, 0.397, 13.026], [6.494, 1.119, 15.948], [2.489, 9.743, 13.866], [3.038, 6.38, 15.922], [2.938, 2.936, 11.963], [0.519, 2.162, 17.265], [6.547, 4.692, 10.923], [3.237, 0.396, 15.538], [3.947, 8.693, 13.135], [3.894, 9.886, 18.6], [0.112, 7.663, 16.084], [9.441, 8.122, 20.059], [8.501, 4.96, 14.908], [7.199, 8.554, 12.525], [9.608, 0.486, 18.6], [6.343, 8.202, 14.209], [6.69, 10.13, 11.817], [0.592, 6.662, 12.673]]}, "structure_after_r2SCAN": {"cell_angstrom": [10.5, 10.5, 29.0], "elements": "Si O O O O Si O Si O O O O O O O O Si O O O O Si Si O Si Si Si Si O O O O O O O O O Si O O O Si Si O O O Si O Si Si Si Si O O Si O O O O O O O Si Si O O Si Si O Si O O O O O O O Hf O O O O O O Hf Hf Hf Hf Hf Hf Hf O O Hf Hf Hf Hf Hf Hf Hf Hf Hf Hf O O O O O Hf O O O Hf O O Hf O O O O O O O O O O O O O Hf O O Hf O O O O O Hf O O O O O Sc O O Sc Sc Sc Sc O O O O O Sc O Ga Ga O O O O", "tags": "00000110011001011111111110001000100000011011111001110100100101001111111022111212111212111222212111111221221221112122111222122212221122221112211211111111111111111111", "positions_angstrom": [[9.438, 1.567, 7.47], [3.667, 6.087, 7.629], [10.252, 8.343, 5.85], [7.912, 2.169, 7.623], [0.241, 3.894, 8.751], [10.128, 7.925, 12.273], [4.677, 2.412, 15.073], [0.986, 3.529, 7.378], [6.335, 0.138, 7.384], [6.395, 1.551, 13.607], [0.935, 5.771, 15.61], [3.45, 8.221, 9.153], [4.907, 9.695, 5.493], [2.01, 2.27, 10.285], [9.073, 8.654, 8.349], [1.641, 4.276, 12.632], [0.212, 4.982, 12.622], [4.699, 3.406, 12.595], [0.321, 0.598, 14.427], [2.878, 1.315, 13.245], [0.444, 9.257, 12.812], [6.318, 6.258, 10.733], [8.713, 4.365, 18.002], [10.027, 4.784, 11.155], [9.664, 4.704, 9.612], [6.342, 1.71, 7.74], [2.511, 9.424, 8.563], [1.383, 8.343, 6.053], [5.776, 7.014, 12.095], [2.467, 2.821, 7.5], [5.47, 8.047, 7.433], [5.261, 2.635, 6.924], [7.526, 2.214, 11.394], [9.355, 0.16, 6.689], [1.267, 4.969, 6.704], [10.402, 2.577, 6.614], [9.43, 6.233, 9.09], [3.481, 10.419, 5.904], [10.253, 1.352, 8.864], [1.722, 10.248, 9.687], [5.274, 6.372, 9.546], [2.72, 5.62, 6.383], [5.647, 3.06, 13.821], [8.312, 3.852, 9.433], [6.093, 2.332, 9.282], [8.559, 6.647, 15.388], [3.129, 1.787, 14.803], [7.583, 8.795, 6.104], [6.082, 9.27, 6.569], [7.276, 0.955, 12.369], [4.834, 7.471, 13.49], [8.972, 7.648, 9.593], [2.229, 6.995, 5.619], [0.203, 0.974, 11.537], [9.071, 9.065, 6.76], [2.196, 9.582, 5.334], [8.665, 7.903, 12.904], [1.453, 8.596, 7.659], [3.56, 4.339, 5.716], [7.522, 7.342, 10.351], [3.37, 10.364, 7.545], [9.993, 8.218, 10.689], [4.518, 7.212, 8.442], [3.714, 2.834, 6.403], [7.293, 3.624, 18.111], [9.671, 4.421, 13.704], [10.263, 0.307, 12.943], [7.062, 3.253, 10.242], [1.964, 8.24, 15.186], [0.912, 1.138, 10.049], [4.227, 6.314, 14.367], [3.457, 1.497, 5.473], [-0.012, 9.683, 21.564], [3.492, 1.909, 21.772], [0.083, 7.212, 17.971], [0.748, 9.536, 17.155], [5.355, 0.616, 19.983], [6.991, 0.437, 23.153], [5.156, 3.214, 19.992], [6.986, 9.682, 21.566], [3.256, 7.467, 17.384], [1.58, 8.152, 19.952], [1.858, 2.857, 19.984], [5.238, 6.844, 23.584], [6.541, 6.545, 18.872], [3.49, 0.435, 23.151], [9.787, 0.453, 16.326], [5.733, 9.747, 18.528], [-0.0, 6.222, 19.66], [1.739, 8.274, 22.048], [8.739, 3.027, 22.068], [8.737, 4.401, 23.537], [1.74, 1.587, 23.588], [0.928, 3.935, 16.461], [5.239, 8.274, 22.048], [0.008, 9.272, 19.116], [7.169, 8.002, 16.107], [6.772, 2.186, 19.456], [3.34, 7.267, 19.342], [3.384, 4.061, 19.11], [3.304, 0.957, 19.713], [6.988, 5.693, 23.163], [3.488, 5.694, 23.162], [5.245, 8.046, 19.832], [8.738, 6.842, 23.583], [5.237, 9.648, 23.515], [6.589, 1.003, 17.881], [1.737, 4.401, 23.537], [5.24, 3.025, 22.069], [2.051, 2.882, 15.217], [4.663, 5.69, 19.112], [2.012, 5.682, 19.613], [-0.012, 5.693, 23.161], [5.745, 9.619, 16.414], [3.487, 4.433, 21.583], [-0.01, 0.437, 23.151], [1.31, 0.388, 19.561], [6.318, 6.387, 16.972], [8.928, 9.075, 16.025], [-0.012, 4.435, 21.582], [5.238, 4.402, 23.537], [6.989, 4.435, 21.582], [8.46, 5.708, 18.933], [-0.011, 1.912, 21.773], [8.742, 9.646, 23.516], [1.738, 6.843, 23.582], [3.56, 2.177, 18.244], [3.489, 7.157, 21.766], [-0.012, 7.156, 21.765], [8.739, 8.272, 22.048], [2.63, 4.616, 17.249], [8.738, 2.548, 19.997], [1.741, 3.026, 22.068], [8.74, 1.586, 23.59], [6.988, 7.156, 21.765], [6.991, 1.911, 21.774], [-0.188, 4.183, 18.578], [9.177, 4.271, 16.437], [0.053, 1.995, 19.223], [5.242, 1.586, 23.59], [1.74, 9.648, 23.516], [6.737, 4.087, 14.387], [7.202, 8.368, 18.198], [3.484, 9.682, 21.563], [2.666, 9.357, 16.817], [8.171, 1.285, 15.724], [8.664, 0.369, 12.97], [6.303, 1.024, 15.922], [2.385, 9.644, 13.799], [2.865, 6.273, 15.829], [2.831, 2.92, 11.967], [0.323, 2.059, 17.205], [6.539, 4.676, 10.929], [3.101, 0.297, 15.475], [3.835, 8.624, 13.004], [3.665, 9.761, 18.543], [-0.066, 7.57, 16.017], [9.203, 8.002, 19.985], [8.343, 4.884, 14.863], [7.069, 8.561, 12.525], [9.403, 0.363, 18.506], [6.188, 8.184, 14.172], [6.6, 10.117, 11.75], [0.445, 6.628, 12.718]]}, "run_times": ["melt and quench of 2 cells with the learned potential PET-MAD, 64 runs (164 atoms): 4,152 to 5,146 s each on 4 vCPUs (AMD EPYC).", "r²SCAN relaxation, 127 runs (164 atoms): 97 to 1,127 s each on 16 vCPUs (AMD EPYC, Intel Xeon).", "HSE06 single point, 4 runs (164 atoms): 407 to 981 s each on 16 vCPUs (AMD EPYC, Intel Xeon)."]}